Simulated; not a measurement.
{"film": "amorphous In–Ga–Zn oxide (In:Ga:Zn = 2:1:2)", "defect": "one H in an oxygen vacancy", "method": "Plane-wave PAW DFT in VASP 6.6.1, with the potentials In_d, Ga_d_GW, Zn, O and H, at 450 eV, in a periodic amorphous cell of about 72 metal atoms, made self-consistent at the one k-point (¼, ¼, ¼). Each run begins with a rough one in PBEsol, which in a charged cell gives a BRMIX warning, as it starts from neutral atoms. Every run is a single point at a structure that r²SCAN relaxed in our DFT code, in a cell that a learned potential had quenched. A defect's structure is a minimum from a search about one site. It needn't be the lowest there, nor its charge the stable one. The cell has one defect for about 100 O, and a uniform background cancels any charge. Its O are matched to the perfect film's by the least movement, which also names any vacant site, and a distance from the defect is from the nearest of that site and its H. r²SCAN and LAK are meta-GGAs, and HSE06 is a screened hybrid. A hyperfine coupling, as ESR or ENDOR sees it, is between the cell's one unpaired electron and a nucleus, with the atoms at rest, scalar relativity and no spin–orbit coupling. It has an isotropic (Fermi contact) part and a dipolar one, and its principal values include both. The core's polarisation is included for O, and left out for the metals. The nuclear g-factors are 5.586 for ¹H, −0.758 for ¹⁷O, 1.231 for ¹¹⁵In, 1.344 for ⁶⁹Ga and 0.350 for ⁶⁷Zn, from PySCF's table. An atom's spin is that within its own sphere, so the atoms' spins add up to less than one, and H's small sphere holds only about 37% of a neutral H atom's. The spread is the share of the atoms over which the spin lies, by the participation ratio of their spins' sizes. The pattern's standard deviation is that in field of all the ESR lines together, resolved splittings included, from the couplings of all the cell's In, Ga and H, taken as those isotopes, over all directions, at a g of 2 and in a much greater field. It isn't one line's width, and where one nucleus gives most of it, ESR may see separate lines. In, Ga and Zn count as bonded to O within 2.65, 2.35 and 2.5 Å, and to H within 2.45, 2.2 and 2.25, and H to O within 1.3.", "film's_making": "The film is modelled by 7 cubic, periodic and stoichiometric cells of 161 atoms, with no surface and no hydrogen of their own. A learned potential cooled each from a melt, at 10 K/ps from 1,900 to 700 K, at no pressure. 1 more of this film's cells was dropped for beginning to crystallise. r²SCAN relaxed the cells to zero pressure, though a cube keeps a shear stress of about 1 GPa, and aged them: it put a vacancy (neutral, and +2) or a proton at each O, or a hydride beside each metal atom, relaxed, undid that and relaxed again, and kept any form that was over 0.04 eV lower with no O–O or metal–metal bond. A wider search can still find lower ones. A sputtered or ALD film isn't made so, and its structure may differ.", "known_errors": "Such a form is almost never the stable one, and many sites have none. Of about 2,100, 99% lay over the mean of the two neighbouring charges in HSE06, and a neutral H atom by 1.7 to 3.2 eV. In eight small radicals in r²SCAN, each element's largest principal values were on average within 3% of those of PySCF with all electrons. In another, whose spin lies in a p orbital of O, r²SCAN's isotropic part there was 50% too large, and HSE06's 4%. At a Zn with spin in its d shell, the core's term that is left out can exceed the isotropic coupling. In six defects' cells in r²SCAN, four k-points moved the largest isotropic coupling by at most 3%, though in three the gap closed, so a larger cell, which wasn't tried, might not hold the electron so. LAK's and HSE06's values are at r²SCAN's structure, and would differ at their own. No second code has repeated a film.", "lab_check": "Against the largest principal values at ten nuclei, of interstitial Zn in ZnSe, H in CaF₂, muonium in MgO and the radicals ZnH, GaO and InO, HSE06's median miss was 5%, with eight within 30%, which passes our bars of 15% and three quarters. r²SCAN's was 5%, and LAK's 6%. But the only Ga and In among them, in GaO and InO, were 46 and 68% too small in HSE06, 30 and 44% in r²SCAN, and 10 and 12% in LAK. We found no measured coupling of a vacancy, or in a film.", "series": "Hyperfine couplings: single H atoms in oxygen vacancies in amorphous In–Ga–Zn oxide (In:Ga:Zn = 2:1:2)", "cell": {"name": "cell 3, site 116", "atoms_with_no_defect": "In28 Ga14 Zn28 O91", "side_Å": 12.62, "film's_density_g/cm³": 6.03}, "charge": "0", "hydrogen_is": "H on metal", "metals_about_the_vacant_site_in_the_perfect_film": "In3Ga", "atoms_within_4_Å_of_the_defect_or_described_below,_by_their_numbers_in_this_cell,_xyz_in_Å": "the vacant site: -0.42 -0.72 -0.81; H 160: 0.00 0.00 0.00; Ga 41: -1.45 -0.54 -2.29; In 21: 0.67 1.52 -0.95; In 1: -1.08 -0.66 1.46; In 25: 1.15 -2.74 -0.56; O 124: -0.31 -2.68 0.92; O 120: 0.98 -0.33 2.43; O 105: -2.58 0.79 0.75; O 79: 2.06 1.93 0.57; Zn 59: 0.83 1.72 2.19; O 113: 1.76 0.40 -2.41; O 101: -1.15 2.26 -1.55; O 84: 1.00 -2.69 -2.55; O 87: -3.26 -0.14 -1.83; O 70: -1.86 -2.05 -3.33; O 73: -2.92 -1.97 0.82; O 119: -0.54 2.94 1.31; O 107: -0.94 0.60 -3.76; O 82: 2.89 -1.74 -0.03; Ga 36: -3.70 -0.46 0.01; Zn 57: 2.66 -1.00 1.85; Zn 45: -1.98 -3.75 0.24; Zn 69: 3.13 -0.89 -1.75; In 17: -2.40 2.83 0.10; O 132: -1.64 -0.53 3.41; Zn 46: 0.89 0.44 -4.27; In 8: -1.81 -1.00 -5.22; In 7: 0.97 -0.48 4.69", "about_this_form": ["In r²SCAN this form's highest filled level lies over the conduction edge or within 0.3 eV of it, so in a larger cell the band may take its electrons."], "electrons": "one more than O²⁻, OH⁻, H⁻ and H₂ need", "spin's_spread": {"r²SCAN": 0.025, "LAK": 0.023, "HSE06": 0.022}, "atom_with_the_most_spin_in_its_sphere": {"r²SCAN": "Ga 41", "LAK": "Ga 41", "HSE06": "Ga 41"}, "nuclei,_which_are_any_H_and_the_atoms_with_the_most_spin_or_contact_density": [{"nucleus": "¹H of atom 160", "neighbours_(and_how_many_O_each_metal_has)": "In at 1.91 Å (4 O), In at 1.93 Å (5 O); nearest O at 2.64 and 2.80 Å", "spin_in_s,_p_and_d": {"r²SCAN": "0.024 0.001 0.000", "LAK": "0.024 0.001 0.000", "HSE06": "0.021 0.001 0.000"}, "isotropic_coupling_MHz": {"r²SCAN": 95, "LAK": 96, "HSE06": 84}, "principal_values_MHz": {"r²SCAN": [90, 91, 104], "LAK": [90, 92, 104], "HSE06": [78, 80, 93]}}, {"nucleus": "⁶⁹Ga of atom 41", "neighbours": "O at 1.88, 1.91 and 1.94 Å; nearest metal In at 2.99 Å", "from_the_defect_Å": 1.81, "in_the_perfect_film": "O at 1.82, 1.86, 1.87 and 1.90 Å; nearest metal In at 2.96 Å", "moved_from_there_Å": 0.12, "spin_in_s,_p_and_d": {"r²SCAN": "0.181 0.131 -0.003", "LAK": "0.193 0.133 -0.005", "HSE06": "0.189 0.131 0.000"}, "isotropic_coupling_MHz": {"r²SCAN": 3567, "LAK": 3882, "HSE06": 3689}, "principal_values_MHz": {"r²SCAN": [3489, 3490, 3723], "LAK": [3797, 3798, 4053], "HSE06": [3608, 3609, 3850]}}, {"nucleus": "¹⁷O of atom 70", "neighbours_(and_how_many_O_each_metal_has)": "Ga at 1.88 Å (3 O), In at 2.17 Å (5 O), In at 2.18 Å (6 O), Zn at 2.44 Å (6 O)", "from_the_defect_Å": 3.19, "in_the_perfect_film": "Ga at 1.86 Å (4 O), In at 2.17 Å (6 O), In at 2.22 Å (6 O), Zn at 2.49 Å (6 O)", "moved_from_there_Å": 0.14, "spin_in_s,_p_and_d": {"r²SCAN": "0.006 0.052 0.000", "LAK": "0.006 0.058 0.000", "HSE06": "0.006 0.052 0.000"}, "isotropic_coupling_MHz": {"r²SCAN": -51.7, "LAK": -52.8, "HSE06": -52.7}, "principal_values_MHz": {"r²SCAN": [-40.6, -41.0, -73.4], "LAK": [-41.7, -41.9, -74.9], "HSE06": [-41.3, -42.0, -74.8]}}, {"nucleus": "¹⁷O of atom 87", "neighbours_(and_how_many_O_each_metal_has)": "Ga at 1.91 Å (3 O), Ga at 1.92 Å (4 O), Zn at 2.05 Å (6 O), Zn at 2.06 Å (4 O)", "from_the_defect_Å": 3.07, "in_the_perfect_film": "Ga at 1.87 Å (4 O), Ga at 1.97 Å (4 O), Zn at 2.05 Å (6 O), Zn at 2.06 Å (4 O)", "moved_from_there_Å": 0.09, "spin_in_s,_p_and_d": {"r²SCAN": "0.005 0.044 0.000", "LAK": "0.005 0.048 0.000", "HSE06": "0.006 0.044 0.000"}, "isotropic_coupling_MHz": {"r²SCAN": -48.2, "LAK": -50.4, "HSE06": -50.1}, "principal_values_MHz": {"r²SCAN": [-39.0, -39.1, -66.5], "LAK": [-40.9, -41.2, -69.0], "HSE06": [-40.5, -40.8, -69.0]}}, {"nucleus": "¹¹⁵In of atom 1", "neighbours": "O at 2.04, 2.21, 2.23, 2.30 and 2.35 Å; H at 1.93 Å; nearest metal Ga at 3.00 Å", "from_the_defect_Å": 1.93, "in_the_perfect_film": "O at 2.08, 2.16, 2.19, 2.20, 2.20 and 2.31 Å; nearest metal Ga at 2.90 Å", "moved_from_there_Å": 0.23, "spin_in_s,_p_and_d": {"r²SCAN": "0.003 0.005 0.002", "LAK": "0.003 0.006 0.002", "HSE06": "0.003 0.006 0.002"}, "isotropic_coupling_MHz": {"r²SCAN": 96, "LAK": 90, "HSE06": 95}, "principal_values_MHz": {"r²SCAN": [88, 89, 112], "LAK": [82, 83, 105], "HSE06": [87, 88, 111]}}, {"nucleus": "¹¹⁵In of atom 8", "neighbours": "O at 2.05, 2.13, 2.17, 2.17 and 2.33 Å; nearest metal Ga at 2.99 Å", "from_the_defect_Å": 4.63, "in_the_perfect_film": "O at 2.05, 2.15, 2.17, 2.17, 2.36 and 2.63 Å; nearest metal Ga at 2.96 Å", "moved_from_there_Å": 0.15, "spin_in_s,_p_and_d": {"r²SCAN": "0.006 0.000 0.000", "LAK": "0.005 0.000 0.000", "HSE06": "0.006 0.000 0.000"}, "isotropic_coupling_MHz": {"r²SCAN": 190, "LAK": 145, "HSE06": 165}, "principal_values_MHz": {"r²SCAN": [189, 190, 192], "LAK": [144, 145, 147], "HSE06": [164, 165, 167]}}, {"nucleus": "¹¹⁵In of atom 7", "neighbours": "O at 2.14, 2.21, 2.24, 2.26 and 2.26 Å; nearest metal Zn at 2.95 Å", "from_the_defect_Å": 4.81, "in_the_perfect_film": "O at 2.09, 2.19, 2.20, 2.22 and 2.24 Å; nearest metal Zn at 3.00 Å", "moved_from_there_Å": 0.47, "spin_in_s,_p_and_d": {"r²SCAN": "0.002 0.001 0.000", "LAK": "0.001 0.001 0.000", "HSE06": "0.001 0.000 0.000"}, "isotropic_coupling_MHz": {"r²SCAN": 51.5, "LAK": 35.2, "HSE06": 36.5}, "principal_values_MHz": {"r²SCAN": [50.8, 50.9, 52.9], "LAK": [34.4, 34.6, 36.6], "HSE06": [35.7, 35.9, 37.8]}}], "ESR_pattern's_standard_deviation_mT": {"whole": {"r²SCAN": 144.6, "LAK": 156.3, "HSE06": 148.9}, "without_the_nucleus_that_adds_most": {"r²SCAN": 24.4, "LAK": 19.0, "HSE06": 21.1}}, "run_times": ["r²SCAN single point with spin, and hyperfine couplings, in VASP (161 atoms): 2,446 s on 16 vCPUs (AMD EPYC).", "LAK single point with spin, and hyperfine couplings, in VASP (161 atoms): 3,393 s on 16 vCPUs (AMD EPYC).", "HSE06 single point with spin, and hyperfine couplings, in VASP (161 atoms): 4,388 s on 32 vCPUs (AMD EPYC)."]}